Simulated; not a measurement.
{"formula": "ZrMnGe", "space_group": "P4/nmm", "property": "magnetic ground state among collinear orders", "method": {"name": "r²SCAN", "program": "dft", "known_error": "On metals of V to Ni other than oxides and halides in our tests, it told rightly whether a magnet has a net moment or is an antiferromagnet in 82 of 96, made strong magnets' net moments 14% too large on average, and gave moments to 13 of 22 that have no magnetic order. Its competing phases and elements may have used any of our builds. Put on one zero, their energies agreed within 0.13 meV per atom in nine of ten, but about one magnetic run in fifty ended in another state."}, "notes": ["The moments are spins alone, and a site's is that within a sphere whose radius is about 0.4 of its atom's shortest bond.", "The polarisation is averaged over about 0.1 eV.", "Moments that are too large can reverse the polarisation's sign, as they do in iron.", "In our tests r²SCAN made most magnetic metals' net moments too large, a few by over half. A weak moment can be several times too large, and even a large one may not be real.", "r²SCAN's large moments on Mn made several metals' volumes over 5% too large in our tests."], "caution": "Some of these results are doubtful; see the notes after them.", "structure": {"origin_choice": 2, "cell": {"a": 3.862, "c": 7.022}, "sites": [["Zr", "2c", 0.25, 0.25, 0.3475], ["Mn", "2a", 0.75, 0.25, 0], ["Ge", "2c", 0.25, 0.25, 0.7472]], "relaxed_in": "r²SCAN", "starting_structure": "a calculated one from the Open Quantum Materials Database"}, "values": {"magnetic_order": "ferromagnetic", "kind_of_order_is_decided_in_this_method": true, "net_moment_μB_per_formula_unit": 3.54, "magnetisation_T": 0.79, "site_moments_μB": {"Zr": -0.09, "Mn": 3.66, "Ge": -0.05}, "spin_polarisation_at_fermi_level_percent": 6, "list_of_orders": [{"order": "parallel spins", "energy_meV_per_magnetic_atom": 0}, {"order": "spins opposed in none of the Mn–Mn pairs at 2.73 Å and all at 7.02 Å", "energy_meV_per_magnetic_atom": 11.2}, {"order": "spins opposed in half of the Mn–Mn pairs at 2.73 Å and all at 7.02 Å", "energy_meV_per_magnetic_atom": 27}, {"order": "spins opposed in half of the Mn–Mn pairs at 2.73 Å and none at 7.02 Å", "energy_meV_per_magnetic_atom": 28}, {"order": "spins opposed in all of the Mn–Mn pairs at 2.73 Å and none at 7.02 Å", "energy_meV_per_magnetic_atom": 34}]}, "ground_state": {"method": "r²SCAN", "program": "dft", "energy_above_hull_meV_per_atom": 43}, "notes_on_the_results": {"notes": ["By their coarse meshes of k-points, the list's energies can be several meV off.", "The crystal lies 43 meV per atom above another structure of this formula, one built by analogy with a form of HfMnGe, in space group P-62m.", "Another structure of this formula, one from the Materials Project in space group Pnma, lies 38 meV per atom below the crystal.", "This is the lowest state found from nine collinear starts. The list's distances and energies, per Mn, are from rougher runs with fewer k-points, on the structure relaxed from parallel spins. With the two compared states relaxed and with the full k-points, the best other state of short period lies 11.1 meV per Mn higher. An order that turns over less often, as with two layers up and two down, or unevenly, as with one spin in four, lies closer to parallel spins, at +5.4 meV per Mn with the full k-points, but isn't counted as the best other state. The list leaves out further states, from +39 up."]}}